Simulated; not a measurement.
{"formula": "La2Ni3RhSn4", "space_group": "P-4m2", "property": "relaxed structure and formation energy", "method": {"name": "r²SCAN", "program": "dft", "known_error": "On magnetic metals in our tests, it missed measured formation enthalpies by 0.08 eV per atom and volumes by 2% on average. Its competing phases and elements may have used any of our builds. Put on one zero, their energies agreed within 0.13 meV per atom in nine of ten, but about one magnetic run in fifty ended in another state."}, "notes": ["A learned potential took the relaxation's first steps, and DFT finished it. No distortion of lower symmetry was looked for, except any that an order of spins or orbitals brings, so the crystal may be unstable against one.", "The values with spin–orbit coupling rest on a further run, with no atom moved and the spins started along c. All the others leave it out.", "The hull is built from a list of measured and predicted phases of these elements, in the same method. Most of those were relaxed by a learned potential and then loosely by DFT, which in a few left the potential's cell as it was.", "In our tests the cohesive energies of 22 transition metals missed by 0.4 eV per atom on average, and a compound carries its elements' errors in proportion.", "The states at the Fermi level are averaged over about 0.1 eV.", "A label such as Ni1 counts that element's sites, in the structure's order.", "The formation energy is relative to double hcp La, ferromagnetic fcc Ni, fcc Rh and grey Sn.", "Our list of phases has no other structure of this formula, so none was compared.", "r²SCAN puts grey tin, the reference for Sn, about 0.1 eV per atom too far below white tin, the metal (against the real difference in Mehl et al., arXiv:2010.07168). So a metal's formation energy can be about 0.1 eV too high for each Sn atom, as our fit to measured intermetallics also finds, with a wide scatter. That changes its energy above the hull only where elemental Sn is a competing phase.", "r²SCAN can give a metal moments that are too large, or that the real one lacks, and can choose the wrong order."], "caution": "Some of these results are doubtful; see the notes after them.", "structure": {"cell": {"a": 4.469, "c": 10.362}, "sites": [["La", "2g", 0, 0.5, 0.2447], ["Ni", "1a", 0, 0, 0], ["Ni", "2g", 0, 0.5, 0.6243], ["Rh", "1b", 0.5, 0.5, 0], ["Sn", "1c", 0.5, 0.5, 0.5], ["Sn", "1d", 0, 0, 0.5], ["Sn", "2g", 0, 0.5, 0.8683]], "relaxed_in": "r²SCAN", "before_relaxation": {"source": "a calculated one from the Alexandria database", "space_group": "P-4m2", "cell": {"a": 4.506, "c": 10.388}, "sites": [["La", "2g", 0, 0.5, 0.2453], ["Ni", "1a", 0, 0, 0], ["Ni", "2g", 0, 0.5, 0.626], ["Rh", "1b", 0.5, 0.5, 0], ["Sn", "1c", 0.5, 0.5, 0.5], ["Sn", "1d", 0, 0, 0.5], ["Sn", "2g", 0, 0.5, 0.8693]]}}, "values": {"formation_energy_eV_per_atom": -0.627, "energy_above_hull_meV_per_atom": 19, "cohesive_energy_eV_per_atom": 4.66, "band_gap_eV": 0.0, "states_at_fermi_level_per_eV_per_atom": 0.55, "unenhanced_sommerfeld_coefficient_mJ_per_K2_per_mol_of_atoms": 1.3, "density_g_per_cm3": 8.28, "volume_Å3_per_atom": 20.69, "magnetic_order": "ferromagnetic", "kind_of_order_is_decided_in_this_method": false, "net_moment_μB_per_formula_unit": 0.82, "formation_energy_with_spin_orbit_eV_per_atom": -0.627, "band_gap_with_spin_orbit_eV": 0.0, "states_at_fermi_level_with_spin_orbit_per_eV_per_atom": 0.56, "dimensions_of_bonding": 3, "is_polar": false, "nearest_neighbours_Å": {"Ni–Sn": 2.53, "Rh–Sn": 2.62, "La–Sn": 3.37}, "neighbours": {"La": "8 Sn (4 at 3.37 and 4 at 3.46 Å), 6 Ni (2 at 3.38 and 4 at 3.44 Å) and 2 Rh at 3.38 Å [1 more Sn at 3.90 Å]", "Ni1": "4 Sn at 2.62 Å, 4 Rh at 3.16 Å and 4 La at 3.38 Å", "Ni2": "5 Sn (1 at 2.53 and 4 at 2.58 Å) and 4 La at 3.44 Å", "Rh": "4 Sn at 2.62 Å, 4 Ni at 3.16 Å and 4 La at 3.38 Å", "Sn1 and Sn2": "4 Ni at 2.58 Å, 4 Sn at 3.16 Å and 4 La at 3.46 Å [distorted cuboctahedron]", "Sn3": "3 Ni (1 at 2.53 and 2 at 2.62 Å), 2 Rh at 2.62 Å and 4 La at 3.37 Å [1 more La at 3.90 Å]"}, "lowest_mixture_of_other_formulas": [{"formula": "LaNiRhSn2", "space_group": "P4/nmm", "share_of_atoms": 0.5, "formation_energy_eV_per_atom": -0.713, "structure_is_from": "OQMD"}, {"formula": "LaNi2Sn2", "space_group": "P2_1/m", "share_of_atoms": 0.5, "formation_energy_eV_per_atom": -0.578, "structure_is_from": "OQMD"}], "energy_above_that_mixture_meV_per_atom": 19}, "notes_on_the_results": {"notes": ["The magnetic order is undecided, since the lowest states are too close to rank with confidence."]}, "run_times": {"relaxation_and_ground_state": ["The learned potential PET-OMat, first guess at the structure, which DFT may not use (10 atoms): 8 s on 4 vCPUs (AMD EPYC).", "r²SCAN single point, 7 runs (10 atoms): from 11 s (192 k-points, light settings) to 31 s (256 k-points, spin-polarised, light settings) on 4 vCPUs (AMD EPYC), summing to 2.6 min.", "r²SCAN single point, 10 runs (spin-polarised): from 21 s (20 atoms, 98 k-points, light settings) to 99 s (40 atoms, 64 k-points, light settings) on 16 vCPUs (AMD EPYC), summing to 6.0 min.", "r²SCAN relaxation (10 atoms, 196 k-points, spin-polarised, 5 steps): 22 s on 16 vCPUs (AMD EPYC).", "r²SCAN single point, 2 runs (20 atoms, spin-polarised, light settings): 89 s (96 k-points) and 1.8 min (128 k-points) on 16 vCPUs (AMD EPYC).", "r²SCAN single point with band energies (10 atoms, 512 k-points, bands at 121 k-points, spin-polarised): 31 s on 16 vCPUs (AMD EPYC).", "r²SCAN single point with density of states (10 atoms, 147 k-points, 1,176-point k-mesh for the density of states, spin-polarised): 24 s on 16 vCPUs (AMD EPYC).", "r²SCAN+SOC single point with density of states (10 atoms, 147 k-points, 1,176-point k-mesh for the density of states): 62 s on 16 vCPUs (AMD EPYC).", "Together these used 3.3 vCPU-hours."]}}